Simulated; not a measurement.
{"formula": "ZnMnHfS4", "space_group": "Imma", "property": "surface energy and work function", "of": {"face": "(0 1 1)", "terminations": ["half a plane of S, with Zn at 0.87 Å beneath it as cut", "half a plane of S, with S at 0.14 Å beneath it as cut"]}, "method": {"name": "r²SCAN on a slab", "program": "dft", "known_error": "In our r²SCAN tests on four faces of Fe and Ni, work functions were 0.25 to 1.0 eV too low, and Fe's mean surface energy matched measurement; other magnets' are untested."}, "notes": ["The slab was started in the crystal's magnetic order, and no other was tried at the face.", "The surface stress is rough: in our test on one face of a metal, it went from 0.8 to 1.9 N/m with the mesh and the thickness.", "The moments are sizes, for each element's outermost atoms, however deep those lie. Each is within a sphere whose radius is about 0.4 of its atom's shortest bond, so a change in that bond at the face changes the value by that alone.", "The cut leaves half of one plane on each side, and a face that ends in a whole plane can have very different values.", "The cut breaks 5.3 Mn–S (2.53 to 2.63 Å), 5.3 Zn–S (2.31 to 2.40 Å) and 4.3 Hf–S (2.56 Å) bonds per nm², for the two new faces together.", "The slab's two sides differ, so its energy and stress are their means, and any pair of numbers is in the order of the terminations.", "The slab is bare and stoichiometric. A learned potential (PET-OMat) chose its cut and starting positions, from which r²SCAN relaxed it, with its middle held. A reconstruction may have been missed, and no other thickness was tried.", "The values leave out spin–orbit coupling.", "The remaining notes are on the crystal's structure and ground state.", "r²SCAN can give a metal moments that are too large, or that the real one lacks, and can choose the wrong order."], "caution": "Some of these results are doubtful; see the notes after them.", "structure": {"cell": {"a": 7.293, "b": 7.392, "c": 10.516}, "sites": [["Zn", "4e", 0, 0.25, 0.6421], ["Mn", "4c", 0.25, 0.25, 0.25], ["Hf", "4a", 0, 0, 0], ["S", "8h", 0, 0.0134, 0.2403], ["S", "8i", 0.2425, 0.25, 0.9998]], "relaxed_in": "r²SCAN", "starting_structure": "a calculated one from the Alexandria database", "slab": {"atoms": 56, "thickness_A": 12.1, "surface_cell": {"a": 7.29, "b": 12.85, "gamma": 90.0}}}, "values": {"mean_surface_energy_J_per_m2": 0.98, "work_function_eV": [4.72, 6.32], "mean_tensile_surface_stress_averaged_over_directions_N_per_m": 0.0, "outer_atoms_move_out_from_slab_middle_A": [{"S": {"least": 0.15, "greatest": 0.3}}, {"S": {"least": -0.29, "greatest": -0.02}}], "moment_within_spheres_of_topmost_atoms_μB": [{"Mn": 4.31}, {"Mn": {"least": 3.49, "greatest": 4.19}}], "their_moment_within_spheres_in_the_crystal_μB": [{"Mn": 4.28}, {"Mn": 4.28}]}, "ground_state": {"method": "r²SCAN", "program": "dft", "energy_above_hull_meV_per_atom": 51, "magnetic_order": "antiferromagnetic"}, "notes_on_the_results": {"notes": ["Relaxing forms new Zn–S bonds of 2.49 Å in place of severed ones.", "It moves Zn atoms by up to 1.6 Å, so the values are of a face that has rearranged, and may no longer end as it was cut.", "The remaining notes are on the crystal's structure and ground state.", "The ground state's bands, in r²SCAN, touch or overlap only slightly, and that functional can close a real gap."]}, "run_times": {"this_property": ["The learned potential PET-OMat, first guess at the structure, which DFT may not use (28 atoms): 8 s on 4 vCPUs (AMD EPYC).", "The learned potential PET-OMat, screening and relaxations of candidate slabs, 4 runs: from 95 s (at most 96 atoms, 1 face) to 3.1 min (at most 127 atoms, 4 faces) on 16 vCPUs, summing to 9.6 min.", "r²SCAN relaxation in a fixed cell, 4 runs (spin-polarised, cell with vacuum): from 3.8 min (28 atoms, 25 k-points, 5 steps) to 11 min (56 atoms, 15 k-points, 7 steps) on 16 vCPUs (Intel Xeon), summing to 25 min.", "r²SCAN single point, 8 runs (spin-polarised): from 85 s (28 atoms, 448 k-points) to 10 min (56 atoms, 40 k-points, cell with vacuum) on 16 vCPUs, summing to 40 min.", "r²SCAN single point with band energies, 2 runs (56 atoms, bands at 14 k-points, spin-polarised, cell with vacuum): 8.3 min (40 k-points) and 18 min (32 k-points) on 16 vCPUs (Intel Xeon).", "Together these used 27 vCPU-hours.", "These runs were for 4 cuts of its faces together."]}}